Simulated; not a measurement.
{"material": "amorphous Zr₅₀Hf₂₇La₂₃ oxide", "nominal_atomic_percent": {"Hf": 9.36, "La": 7.97, "O": 65.34, "Zr": 17.33}, "how_its_cells_were_made": "The learned potential PET-MAD-S 1.6 cooled 6 melts of about 100 atoms (starting temperature 4200 to 4500 K) at 92 to 99 K/ps, with its pressure corrected to DFT's, to 45% of their starting temperature, and then to 300 K in a few ps. VASP, in r²SCAN+rVV10 without spin, then relaxed each glass's atoms and volume at 0 K. Springs kept the hot anions from pairing. So fast a quench leaves more disorder than a real glass has, and the composition may really crystallise or unmix.", "cell": "Number 4 of 6. One cell's values scatter about the glass's.", "atoms_in_the_cell": {"Hf": 9, "La": 8, "O": 66, "Zr": 18}, "structure": {"method": "A learned potential's quench, last relaxed in r²SCAN+rVV10 by our DFT code.", "cubic_cell_side_angstrom": 11.117, "positions_angstrom": {"Hf": [[1.94, 4.08, 2.14], [3.23, 8.62, 9.08], [7.74, 1.93, 8.27], [5.69, 9.54, 10.91], [4.23, 0.85, 1.45], [6.01, 6.88, 8.82], [5.33, 2.08, 6.26], [7.76, 1.81, 3.48], [4.52, 6.19, 0.94]], "La": [[8.52, 0.3, 0.61], [9.48, 10.77, 5.39], [8.88, 7.48, 10.82], [0.98, 7.73, 6.8], [6.9, 8.92, 3.13], [10.75, 3.64, 5.09], [5.4, 9.67, 6.51], [0.17, 7.2, 2.91]], "O": [[6.9, 6.73, 6.98], [0.4, 7.66, 0.35], [4.59, 7.78, 7.75], [2.34, 1.21, 8.58], [5.81, 1.75, 2.46], [8.66, 2.47, 1.57], [8.66, 3.37, 9.33], [1.89, 0.36, 0.91], [4.65, 9.86, 1.61], [4.23, 3.1, 4.86], [0.62, 2.88, 0.86], [1.68, 2.31, 6.14], [7.75, 5.77, 9.28], [0.17, 10.28, 7.22], [6.21, 2.57, 9.68], [9.03, 7.37, 2.14], [10.45, 5.24, 10.22], [8.31, 5.13, 0.67], [4.44, 7.85, 10.6], [1.41, 5.03, 3.9], [5.31, 5.48, 10.11], [1.1, 0.1, 4.82], [8.98, 5.04, 6.27], [1.27, 9.35, 2.45], [3.55, 1.88, 10.91], [5.15, 5.57, 4.96], [7.39, 9.36, 0.81], [5.67, 0.44, 11.09], [1.8, 9.71, 9.89], [1.67, 3.76, 9.56], [8.1, 0.37, 9.45], [4.55, 10.24, 9.22], [8.89, 9.31, 7.48], [7.08, 3.95, 3.82], [10.37, 8.01, 5.17], [6.01, 0.8, 7.7], [9.28, 1.11, 7.26], [6.89, 8.41, 9.59], [8.06, 11.03, 3.05], [1.93, 7.01, 9.02], [9.67, 4.68, 2.97], [9.5, 1.84, 4.45], [2.48, 5.35, 6.54], [6.22, 6.85, 1.9], [6.79, 3.39, 6.88], [0.11, 4.1, 7.41], [4.15, 2.85, 7.83], [3.12, 0.14, 3.17], [10.04, 6.93, 7.86], [5.79, 4.37, 1.22], [10.99, 0.68, 10.05], [3.81, 0.59, 5.93], [2.7, 9.44, 7.19], [10.48, 10.85, 1.7], [4.85, 9.04, 4.38], [3.42, 2.58, 2.4], [3.72, 5.09, 2.79], [9.87, 9.52, 10.4], [6.7, 1.23, 5.09], [7.59, 9.22, 5.37], [3.33, 7.48, 1.97], [0.48, 5.34, 1.44], [2.81, 5.1, 0.45], [7.8, 6.62, 4.48], [2.3, 7.66, 4.61], [1.11, 2.4, 3.37]], "Zr": [[9.98, 3.99, 1.07], [9.8, 10.65, 8.66], [5.17, 3.66, 2.98], [1.48, 1.8, 10.44], [3.29, 9.05, 3.1], [3.18, 5.86, 4.74], [7.87, 5.76, 2.64], [0.58, 9.71, 0.27], [1.21, 5.88, 10.56], [1.87, 0.14, 6.89], [4.62, 1.27, 9.31], [6.89, 4.26, 10.49], [2.78, 1.74, 4.44], [8.7, 7.63, 6.29], [9.64, 4.95, 8.27], [2.22, 3.63, 7.66], [0.88, 0.35, 2.73], [6.94, 5.1, 5.71]]}}, "density": {"method": "The volume that VASP's r²SCAN+rVV10 gave after the learned potential's quench.", "known_error": "It was 4% from the measured density (root mean square) in 45 oxide glasses and dense films.", "g_per_cm3": 6.55}, "thermal_conductivity": {"method": "Calculated by the harmonic theory of Allen and Feldman, in r²SCAN+rVV10 without spin, by our plane-wave PAW DFT code. That relaxed the cell's atoms again at its volume, to 0.003 eV/Å, and found its force constants by perturbation theory, at 500 eV and Γ. They were interpolated to 4×4×4 wavevectors, with the long-ranged forces of the Born charges. A mode's diffusivity sums its couplings to the others by the heat flux, and we gave that sum's delta function a Gaussian's standard deviation of 1 meV, which is four spacings of the lower half of the modes. The modes have Bose–Einstein statistics, and the structure is frozen at every temperature. Anharmonicity, the long free paths of sound waves, any electrons' heat and a film's interfaces are left out.", "known_error": "It usually reads low, and it failed its check on films. For about 55 bulk oxide glasses at room temperature, it gave a median 0.8 of the measured value, and 0.65 to 1.1 for eight in ten. About a quarter of those were measured as diffusivities, which we multiplied by our own heat capacities. For 19 oxide and nitride films the median was 0.8 too, but that range was 0.5 to 1.6, and it predicted the changes between one laboratory's films no better than assuming none. In–Zn and In–Ga–Zn oxides read 0.45 to 0.75, and no oxide of Hf or Zr could be checked. Other temperatures are nearly unchecked, and the cold values can be much lower still, as Si₃N₄'s was at 100 K.", "cautions": ["Some of these results are doubtful; see the notes after them."], "at_300_k_w_per_m_k": 0.846, "along_x_y_and_z_at_300_k_w_per_m_k": [0.853, 0.819, 0.868], "by_temperature_w_per_m_k": {"100 K": 0.421, "150 K": 0.588, "200 K": 0.707, "250 K": 0.789, "300 K": 0.846, "400 K": 0.916, "500 K": 0.953, "600 K": 0.976}, "notes_on_the_results": {"cautions": ["In this cell, some interpolated modes away from Γ are imaginary, and are left out."]}}, "dielectric_response": {"method": "Perturbation theory in r²SCAN+rVV10 by our DFT code, on a shifted 2×2×2 mesh, with the ions' part from the harmonic modes at Γ. One soft mode can dominate that part in a cell.", "known_error": "These weren't themselves checked against measurements. In 356 oxide cells both constants were a median 2% above those of a method in VASP, whose static constant erred by about 25% against measured oxides. That one was 1.6 to 1.8 times too high for five of nine films with much La or Zr, and only 0.4 to 0.6 of the four highest measured constants, those of Nb₂O₅, SrTa₂O₆, LaLuO₃ and a bismuth borate.", "electronic_dielectric_constant": 4.42, "static_dielectric_constant": 32.5, "mean_born_charges_e": {"Hf": 4.98, "La": 4.26, "O": -2.59, "Zr": 5.12}}, "run_times": ["r²SCAN+rVV10 relaxation, perturbation theory with a field and Allen–Feldman sums in our DFT code (101 atoms): 698 s on 16 vCPUs (AMD EPYC)."]}